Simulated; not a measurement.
{"formula": "CeIrPtSi2", "space_group": "P4/nmm", "property": "electric field gradients and quadrupole couplings", "method": {"name": "r²SCAN", "program": "dft", "known_error": "These runs use the DFT code's usual PAW data, as the ground state did."}, "notes": ["The gradients are for atoms at rest. Vzz is the tensor's principal value of largest size. A coupling is the size of eQVzz/h, for the isotope's tabulated quadrupole moment Q (Stone, IAEA, INDC(NDS)-0833, 2021). A site's number counts its element's sites in the structure's order.", "Spin–orbit coupling is left out, which can move the gradients at and beside Ce, Ir and Pt. In our tests it moved some heavy elements' by next to nothing, and Bi's in Bi₂Se₃ by over half.", "The gradients are those of the magnetic state, whose order, uneven filling of the orbitals or slight distortion can give a site a gradient or an asymmetry that the structure's symmetry forbids. Where it makes a site's atoms differ, the largest is given. An NQR line leaves out the hyperfine field of that order, which would split it.", "The remaining notes are on the crystal's structure and ground state.", "r²SCAN leaves the 4f electron of trivalent Ce at the Fermi level, which can make an insulator a metal. A partly filled 4f shell has several states in r²SCAN, and a calculation can end in one that is up to 0.1 eV per atom above the lowest.", "r²SCAN can give a metal moments that are too large, or that the real one lacks, and can choose the wrong order."], "caution": "Some of these results are doubtful; see the notes after them.", "structure": {"origin_choice": 2, "cell": {"a": 4.183, "c": 9.927}, "sites": [["Ce", "2c", 0.25, 0.25, 0.2537], ["Ir", "2a", 0.75, 0.25, 0], ["Pt", "2c", 0.25, 0.25, 0.6253], ["Si", "2b", 0.75, 0.25, 0.5], ["Si", "2c", 0.25, 0.25, 0.8733]], "relaxed_in": "r²SCAN", "starting_structure": "a guess, made by putting other elements into another crystal's structure, and relaxing or resizing it with learned potentials"}, "values": {"sites": {"Ce": {"Vzz_1e21_V_per_m2": null}, "Ir": {"Vzz_1e21_V_per_m2": -6.33, "asymmetry": 0.04, "Vzz_axis": "along c", "isotope": "191Ir", "quadrupole_coupling_size_MHz": 125, "highest_NQR_line_MHz": 62.4}, "Pt": {"Vzz_1e21_V_per_m2": null}, "Si1": {"Vzz_1e21_V_per_m2": -3.0, "asymmetry": 0.01}, "Si2": {"Vzz_1e21_V_per_m2": -0.72, "asymmetry": 0.01}}}, "ground_state": {"method": "r²SCAN", "program": "dft", "energy_above_hull_meV_per_atom": 0, "magnetic_order": "antiferromagnetic"}, "notes_on_the_results": {"notes": ["In 10²¹ V/m², Vzz comes out as +4.92 (asymmetry 0.41) at Ce. That isn't given as a value, since the f shell may be partly filled, and this calculation can't be relied on for which of its orbitals are filled.", "In 10²¹ V/m², Vzz comes out as +0.45 (asymmetry 0.21) at Pt. That isn't given as a value, since it changes much with the k-points.", "By Löwdin's projections in the DFT code, Ir's d orbitals hold 8.04 electrons, and dxy + dx²−y² − (dxz + dyz)/2 − dz² is −0.19, with z along the axis of Vzz. These counts move charge from anions to cations, so they compare only between sites with like neighbours, and to about 0.03 electron. A positive imbalance makes Vzz more positive, but uneven p orbitals, which aren't counted, often outweigh it.", "The gradient at Ir is less sure than the known error says.", "At Si1 and Si2, a coarser mesh of k-points may change the gradient by up to a quarter, or by 0.04 × 10²¹ V/m² where it is small."]}, "run_times": {"this_property": ["r²SCAN single point with electric field gradients (20 atoms, 540 k-points, spin-polarised): 4.9 min on 16 vCPUs (Intel Xeon).", "r²SCAN single point with electric field gradients on a coarser k-mesh as a check (20 atoms, 270 k-points, spin-polarised): 45 s on 16 vCPUs (Intel Xeon).", "r²SCAN single point (20 atoms, 288 k-points, spin-polarised): 72 s on 16 vCPUs (AMD EPYC).", "Together these used 1.8 vCPU-hours."]}}